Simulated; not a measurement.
{"formula": "CuZnSnO4", "space_group": "Imma", "property": "magnetic ordering temperature, exchange couplings and magnons", "method": {"name": "r²SCAN+U (U = 3 eV on Cu) fit to collinear orders' energies, with a classical Monte Carlo", "program": "The DFT code and UppASD 6.0.2", "known_error": "Our tests had too few crystals with such spins to give its error."}, "notes": ["These values belong to the calculated collinear order, which may well not be the real one, and another order would have others.", "The couplings are from the energies of collinear orders, with the relaxed crystal held. 15 runs were made, in cells of up to 28 atoms. The k-meshes have 30 to 72 points.", "Without a U, this fit gave KCuF₃ five times its measured temperature, so with spins on Cu its temperatures may be far too high.", "The model leaves out anisotropy, which can hold a collinear order against a small gain.", "The Curie–Weiss temperature is much rougher than an ordering temperature, and can have the wrong sign where couplings compete.", "A coupling's neighbours are the number of such pairs that an atom of its first site has, on average.", "With the same couplings, quantum spins S would have mean-field and Curie–Weiss temperatures (S + 1)/S times as large as these classical ones.", "With a U the couplings and magnons may still be too strong. Classical spins order too low, which can hide that in the temperature.", "The values leave out spin–orbit coupling.", "The remaining notes are on the crystal's structure and ground state.", "In our tests on ten oxides and oxychlorides of divalent Cu, the gap in r²SCAN with a U missed measured ones by 0.4 eV on average, and was from 1.0 too narrow to 0.4 too wide.", "r²SCAN+U can choose the wrong magnetic order, or give one to a crystal that really has none."], "caution": "Some of these results are doubtful; see the notes after them.", "structure": {"cell": {"a": 5.81, "b": 6.129, "c": 9.075}, "sites": [["Cu", "4c", 0.25, 0.25, 0.25], ["Zn", "4e", 0, 0.25, 0.6519], ["Sn", "4a", 0, 0, 0], ["O", "8h", 0, 0.0277, 0.2286], ["O", "8i", 0.237, 0.25, 0.9866]], "relaxed_in": "r²SCAN+U (U = 3 eV on Cu)", "starting_structure": "a calculated one from the Alexandria database"}, "values": {"neel_temperature_K": null, "mean_field_temperature_K": null, "curie_weiss_temperature_K": 15, "model_keeps_the_order": false, "magnon_bandwidth_meV": null, "mean_spins_with_what_they_induce_μB": {"Cu": 1.0}, "chief_couplings": [{"pair": "Cu–Cu", "distance_Å": 2.91, "neighbours": 2, "spins": "parallel", "J_meV": 4.25}, {"pair": "Cu–Cu", "distance_Å": 5.48, "neighbours": 4, "spins": "half opposed", "J_meV": -0.01}, {"pair": "Cu–Cu", "distance_Å": 5.81, "neighbours": 2, "spins": "parallel", "J_meV": -1.9}, {"pair": "Cu–Cu", "distance_Å": 6.13, "neighbours": 2, "spins": "opposed", "J_meV": -0.81}, {"pair": "Cu–Cu", "distance_Å": 6.2, "neighbours": 4, "spins": "half opposed", "J_meV": 0.17}, {"pair": "Cu–Cu", "distance_Å": 6.2, "neighbours": 4, "spins": "half opposed", "J_meV": 0.06}, {"pair": "Cu–Cu", "distance_Å": 6.78, "neighbours": 4, "spins": "opposed", "J_meV": -0.03}]}, "ground_state": {"method": "r²SCAN+U", "program": "dft", "energy_above_hull_meV_per_atom": 24, "magnetic_order": "antiferromagnetic"}, "notes_on_the_results": {"notes": ["They are fitted to E = −Σ J e·e over pairs of unit vectors, so a positive J favours parallel spins. There are 7 couplings, out to 6.8 Å, which take in those of longer bonds. The fit misses the energies by 0.02 meV per spin, where those energies span 11 meV per spin.", "All of one atom's couplings add up to: Cu +6.44 meV. In such a sum each counts as positive where it favours this order. In the model, parallel spins lie 1.3 meV per spin above this order, with the structure held.", "Cooled in UppASD, the model ends in a spiral or canted state, 0.72 meV per spin below this order. That gain is 18.3% of the cooled state's energy. In that state the Cu–Cu pairs at 2.91 Å that are parallel in this order have a mean cosine of +0.59, and the Cu–Cu pairs at 5.81 Å that are parallel in this order have a mean cosine of −0.31.", "In a classical Monte Carlo (UppASD) the cooled state orders at 8.7 K, against 30 K in mean field. Since that state isn't the collinear order that was calculated, neither of its temperatures is given as a value. In one direction its order has next to no stiffness, since its layers or chains are hardly coupled or since couplings cancel, and a lone layer or chain of such spins never quite orders. So the Monte Carlo's figure is only an estimate: the temperature at which the order spreads across the finite sample that was simulated, or across one of its layers. Whether and where the real crystal orders would depend on its anisotropy and on quantum fluctuations, which are left out."]}, "run_times": {"this_property": ["r²SCAN+U single point, 10 runs (28 atoms, spin-polarised): from 10 s to 18 s (both of those: 32 k-points) on 16 vCPUs (AMD EPYC), summing to 2.2 min.", "r²SCAN+U single point, 5 runs (spin-polarised): from 12 s (14 atoms, 72 k-points) to 37 s (28 atoms, 36 k-points) on 4 vCPUs (AMD EPYC), summing to 2.2 min.", "UppASD, classical Heisenberg Monte Carlo temperature scan with the model's ground state (4 spins and 44 couplings per cell, supercells of some thousands of spins): 71 s on 16 vCPUs (Intel Xeon).", "Together these used 62 vCPU-minutes."]}}